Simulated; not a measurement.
{"material": "amorphous Al₇₆Hf₂₄ oxide", "family": "amorphous high-κ oxides", "design": {"base": "Al", "second": "Hf", "second_percent": 24, "third": null, "third_percent": 0, "fourth": null, "fourth_percent": 0, "nitrogen": 0}, "nominal_atomic_percent": {"Al": 29.01, "Hf": 9.16, "O": 61.83}, "method": "One cell of this glass, which learned potentials quenched from the melt and DFT then relaxed. One cell's values scatter about the glass's. Springs kept the hot anions from pairing. So fast a quench leaves more disorder than a real glass has, and the composition may really crystallise or unmix. VASP then calculated the cells in r²SCAN+rVV10 at one k-point, without spin. A cell counts as relaxed if no force is over 0.15 eV/Å. A learned potential proposes how the ions follow a strain or a field, and directions in which it slides are pinned. That can leave one cell's modulus a fifth too high. The moduli are Voigt's averages, an upper bound. Neighbours are counted within 1.32 times the cation's usual distance to its three nearest anions, and their means are over the cations. The mean bond length averages each kind of bond's median. The formation energy is from the elements' crystals and molecules, whose runs had their own cutoff and k-meshes, with no correction. The electrons' responses are plain r²SCAN's. The spectrum is of independent electrons on a finer mesh, with the empty bands raised by HSE06's shift. Tauc's line is fitted where α is 30,000 to 200,000 per cm, and no gap is given where it ends well below the cells' lowest transitions. The index is at 633 nm, from ε∞ in a finite field, with that spectrum's dispersion.", "check_against_measurements": {"summary": "Against measurements on dense films and bulk glasses of oxides and oxynitrides, this method's mean error, and its root-mean-square error in a change, were: density 1% low and 5% (45 cases); Young's modulus 18% low and 21% (29 cases); index 1% high and 3% (34 cases); dielectric constant κ 3% low and 37% (76 cases); Tauc gap 13% low and 23% (31 cases, and 1 with no value). Over amorphous materials of all sorts, they were 1% high and 2% for 50 bond lengths, and 1% high and 13% for 53 coordination numbers. No formation energy or thermal conductivity was compared.", "properties": {"density": {"bar": "met", "least_change_taken_as_resolved": "12%"}, "Young's modulus": {"bar": "missed, with an error in a change of 21% (23% among films), against a bar of 11% and 64% for predicting no change", "least_change_taken_as_resolved": "26%"}, "refractive index": {"bar": "missed, with an error in a change of 4.1% among films, against a bar of 3.5% and 19% for predicting no change", "least_change_taken_as_resolved": "7%"}, "dielectric constant κ": {"bar": "missed, with an error in a change of 37% (45% among films), against a bar of 15% and 90% for predicting no change", "least_change_taken_as_resolved": "57%"}, "Tauc gap": {"bar": "missed, with an error in a change of 23%, against a bar of 9% and 39% for predicting no change", "least_change_taken_as_resolved": "26%"}, "mean bond length": {"bar": "missed, with an error in a change of 2.7% among films, against a bar of 2% and 22% for predicting no change", "least_change_taken_as_resolved": "4%"}, "mean coordination number": {"bar": "missed, with an error in a change of 13% (15% among films), against a bar of 10% and 69% for predicting no change", "least_change_taken_as_resolved": "17%"}}}, "atoms_in_the_cell": {"Al": 28, "Hf": 9, "O": 60}, "density_g_per_cm3": 5.225, "youngs_modulus_gpa": 176.636, "mean_coordination": 5.162, "mean_bond_length_angstrom": 1.905, "formation_energy_ev_per_atom": -3.359, "bulk_modulus_gpa": 136.168, "shear_modulus_gpa": 68.794, "failures": [], "structure_from_the_learned_potential": {"cubic_cell_side_angstrom": 10.186, "positions_angstrom": {"Al": [[8.739, 5.206, 8.024], [8.626, 1.091, 7.199], [7.111, 5.11, 5.364], [1.796, 1.24, 8.116], [2.005, 0.39, 2.964], [4.264, 5.235, 6.554], [6.482, 1.34, 0.311], [1.287, 8.876, 0.676], [6.288, 3.32, 7.847], [1.537, 3.049, 3.711], [5.868, 7.696, 5.174], [4.024, 4.853, 3.928], [9.665, 3.937, 1.297], [9.636, 0.749, 4.314], [9.587, 5.139, 3.75], [7.019, 6.854, 2.187], [3.609, 2.376, 6.091], [7.64, 9.135, 9.875], [4.432, 5.329, 1.346], [6.119, 0.81, 5.715], [7.947, 8.159, 6.753], [2.722, 2.636, 0.581], [9.457, 1.026, 1.321], [0.061, 3.171, 9.142], [0.355, 8.075, 3.624], [7.481, 2.739, 3.081], [7.103, 4.391, 10.174], [0.314, 2.878, 6.381]], "Hf": [[3.919, 9.929, 9.794], [2.285, 5.641, 9.557], [3.775, 8.224, 3.07], [9.426, 6.916, 0.539], [3.356, 9.26, 6.68], [5.601, 6.883, 8.832], [1.251, 5.818, 6.22], [0.488, 8.628, 7.984], [4.613, 1.977, 2.863]], "O": [[7.531, 4.425, 6.904], [7.455, 6.874, 5.52], [1.862, 7.645, 6.795], [8.847, 1.552, 2.931], [6.277, 2.762, 9.566], [7.088, 8.212, 8.379], [4.744, 3.482, 6.871], [6.918, 1.598, 7.156], [1.946, 8.86, 3.733], [0.253, 6.519, 4.522], [4.34, 0.783, 5.781], [3.563, 0.804, 8.134], [3.629, 6.204, 2.735], [0.183, 4.392, 7.525], [8.688, 6.148, 2.43], [4.168, 8.267, 5.078], [2.983, 5.483, 5.271], [0.709, 0.074, 1.72], [6.371, 1.75, 1.983], [8.062, 4.235, 4.156], [3.822, 0.162, 3.107], [2.38, 2.21, 2.279], [2.81, 5.315, 7.721], [0.458, 4.154, 2.705], [1.232, 7.37, 9.623], [4.153, 8.486, 8.357], [8.987, 9.558, 7.185], [9.434, 9.238, 4.252], [7.639, 8.021, 1.058], [9.448, 6.886, 7.32], [5.871, 4.922, 8.785], [1.984, 2.402, 6.678], [0.54, 7.707, 1.883], [10.169, 2.437, 0.611], [5.893, 7.642, 3.317], [1.509, 10.056, 6.894], [8.549, 3.715, 9.108], [9.439, 8.698, 9.712], [5.227, 6.693, 6.899], [1.857, 2.707, 9.246], [3.104, 4.333, 0.662], [3.327, 3.111, 4.412], [0.31, 5.019, 0.112], [5.421, 5.181, 4.95], [6.163, 5.702, 1.114], [5.908, 9.878, 10.068], [0.619, 4.019, 5.049], [3.046, 8.847, 1.153], [4.113, 1.54, 0.657], [1.608, 9.938, 9.392], [6.625, 9.258, 5.817], [4.0, 6.52, 10.15], [10.064, 1.795, 7.992], [7.941, 3.73, 1.531], [1.112, 1.353, 4.17], [8.154, 0.626, 0.196], [9.212, 1.779, 5.68], [8.043, 5.999, 9.513], [4.793, 3.982, 2.542], [6.248, 1.989, 4.356]]}}, "structure_relaxed_by_dft": {"cubic_cell_side_angstrom": 10.183, "positions_angstrom": {"Al": [[8.737, 5.204, 8.017], [8.621, 1.094, 7.202], [7.113, 5.108, 5.357], [1.793, 1.242, 8.106], [2.009, 0.383, 2.952], [4.268, 5.243, 6.558], [6.456, 1.33, 0.313], [1.278, 8.869, 0.672], [6.281, 3.321, 7.841], [1.538, 3.044, 3.705], [5.861, 7.682, 5.182], [4.02, 4.86, 3.928], [9.653, 3.935, 1.303], [9.627, 0.752, 4.31], [9.598, 5.135, 3.754], [7.022, 6.849, 2.189], [3.606, 2.375, 6.083], [7.642, 9.135, 9.874], [4.428, 5.336, 1.349], [6.111, 0.811, 5.709], [7.94, 8.168, 6.746], [2.735, 2.638, 0.58], [9.447, 1.025, 1.317], [0.062, 3.174, 9.142], [0.355, 8.074, 3.625], [7.473, 2.74, 3.078], [7.096, 4.383, 10.165], [0.316, 2.877, 6.382]], "Hf": [[3.904, 9.927, 9.787], [2.284, 5.639, 9.559], [3.78, 8.227, 3.078], [9.423, 6.907, 0.532], [3.352, 9.251, 6.682], [5.607, 6.889, 8.843], [1.249, 5.818, 6.227], [0.489, 8.63, 7.976], [4.612, 1.976, 2.867]], "O": [[7.525, 4.422, 6.896], [7.46, 6.871, 5.525], [1.875, 7.644, 6.801], [8.848, 1.561, 2.926], [6.274, 2.754, 9.557], [7.096, 8.214, 8.376], [4.743, 3.484, 6.858], [6.914, 1.6, 7.151], [1.946, 8.857, 3.742], [0.261, 6.519, 4.517], [4.334, 0.784, 5.772], [3.556, 0.799, 8.125], [3.616, 6.205, 2.735], [0.191, 4.39, 7.528], [8.692, 6.129, 2.418], [4.165, 8.259, 5.083], [2.983, 5.483, 5.273], [0.704, 0.072, 1.712], [6.37, 1.744, 1.983], [8.067, 4.232, 4.152], [3.826, 0.158, 3.113], [2.386, 2.203, 2.271], [2.817, 5.318, 7.724], [0.463, 4.142, 2.703], [1.226, 7.363, 9.625], [4.165, 8.482, 8.361], [8.986, 9.56, 7.184], [9.426, 9.234, 4.251], [7.643, 8.013, 1.058], [9.461, 6.874, 7.32], [5.855, 4.92, 8.775], [1.985, 2.402, 6.673], [0.537, 7.703, 1.885], [10.153, 2.436, 0.609], [5.893, 7.635, 3.32], [1.5, 10.058, 6.889], [8.545, 3.716, 9.1], [9.446, 8.706, 9.718], [5.237, 6.699, 6.899], [1.857, 2.694, 9.25], [3.101, 4.335, 0.668], [3.323, 3.11, 4.408], [0.312, 5.005, 0.11], [5.424, 5.195, 4.944], [6.158, 5.709, 1.107], [5.902, 9.855, 10.074], [0.617, 4.021, 5.05], [3.036, 8.857, 1.161], [4.126, 1.536, 0.656], [1.619, 9.923, 9.381], [6.616, 9.256, 5.817], [3.996, 6.525, 10.15], [10.065, 1.797, 7.989], [7.926, 3.73, 1.527], [1.107, 1.35, 4.157], [8.141, 0.63, 0.195], [9.21, 1.78, 5.681], [8.03, 6.0, 9.504], [4.796, 3.988, 2.542], [6.249, 1.994, 4.358]]}}, "run_times": ["melt and quench on the learned potential PET-MAD-S 1.6 (with VASP's single points, to correct its pressure), 6 runs (97 to 102 atoms): 4,713 to 5,600 s each on 4 vCPUs (AMD EPYC, Intel Xeon).", "r²SCAN+rVV10 relaxation in VASP, 6 runs (97 to 102 atoms): 201 to 597 s each on 16 vCPUs (AMD EPYC, Intel Xeon).", "r²SCAN response to a field in VASP, 4 runs (97 to 102 atoms): 505 to 819 s each on 16 vCPUs (AMD EPYC, Intel Xeon).", "r²SCAN+rVV10 force constants in VASP, 4 runs (97 to 102 atoms): 558 to 640 s each on 16 vCPUs (AMD EPYC, Intel Xeon).", "r²SCAN+rVV10 elastic constants in VASP, 6 runs (97 to 102 atoms): 595 to 1,045 s each on 16 vCPUs (AMD EPYC, Intel Xeon).", "HSE06 levels in VASP, 4 runs (97 to 102 atoms): 104 to 175 s each on 16 vCPUs (AMD EPYC).", "r²SCAN optical spectrum in VASP, 4 runs (97 to 102 atoms): 304 to 731 s each on 16 vCPUs (AMD EPYC, Intel Xeon)."]}